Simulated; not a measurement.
{"material": "amorphous SiO₂/largely crystalline HfO₂ with an oxide layer of 50% La and 50% Ra", "family": "dipole layers between amorphous silica and largely crystalline hafnia", "design": {"dopant": "La", "codopant": "Ra", "share": 50}, "added_cations_1e14_per_cm2": {"La": 3.63, "Ra": 3.63}, "method": "Learned potentials made this structure. NEP89 quenched the two films, and PET-MAD relaxed them, and then, with every mass set to 25 u, melted the middle of the stack at 5000 K, held it at 3200 K for 4.5 ps, cooled it to 1400 K in 9 ps and then to 100 K, and relaxed it. r²SCAN at 500 eV (PAW, Γ point, dipole correction) then relaxed it for up to 12 steps, towards 0.12 eV/Å. Atoms tagged 0 stayed where the potentials put them, and those tagged 2 moved as one body. The undoped stacks' and crystalline oxides' values were calculated beforehand in the DFT code, with the same PAW files. A threshold shift is the vacuum step of a blank, which is the same stack with a layer of HfO₂, less this stack's.", "check_against_measurements": "This method missed its check: for six elements, differences between mean shifts were 0.32 V off, where 0.25 was allowed and predicting no change gives 0.44. That supports a large change's direction, and not its size. The other quantities are unchecked. No measured shift was compared for Ra.", "limits": "There is no silicon channel, gate metal or fixed charge, and the layer was put at the interface by hand. The potentials have no explicit long-range electrostatics. PET-MAD's energies favour large dipoles more than r²SCAN's do, so it probably exaggerates differences between layers. The slab's free faces can set its gap. The melt's height is fixed by an assumed volume for each oxide, which the added thickness mostly repeats.", "note": "This is one small glass. Its step scatters from glass to glass by 0.6 to 1.2 V, depending on the layer, so only the mean of many is a prediction. A state's shares are as the DFT code divides it among the atoms, and another division would give other shares.", "zero_of_the_shifts": "The blank only adds HfO₂ to HfO₂, which should shift nothing, yet its vacuum step lies 0.26 ± 0.05 V from that of the stack with no layer, for an unknown cause. So the zero of these shifts is unsure by about that much, and those from the blank were mostly more negative than the measured ones.", "threshold_shift_of_all_cells_V": {"mean": -1.103, "standard_error": 0.084, "cells": 127, "mean_from_the_stack_with_no_layer": -0.842}, "r2SCAN": {"vacuum_step_hafnia_less_silica_eV": 0.406, "slab_gap_eV": 3.128, "highest_filled_state_shares": {"O": 0.94, "Si": 0.0, "Hf": 0.05, "La": 0.0, "Ra": 0.01}, "lowest_empty_state_shares": {"O": 0.61, "Si": 0.17, "Hf": 0.02, "La": 0.2, "Ra": 0.0}, "threshold_shift_V": -2.096, "largest_force_left_eV_per_angstrom": 0.055, "dopants": {"La": {"effective_coordination_number": 4.06, "oxygen_bond_angstrom": 2.348, "share_of_its_oxygens_on_Si": 0.65, "share_of_its_oxygens_on_Hf": 0.47}, "Ra": {"effective_coordination_number": 7.6, "oxygen_bond_angstrom": 2.879, "share_of_its_oxygens_on_Si": 0.35, "share_of_its_oxygens_on_Hf": 0.88}}, "Si_O_Si_bridges": 39, "oxygens_on_one_Si": 18, "O_O_bonds": 0}, "structure_from_the_learned_potentials": {"cell_angstrom": [10.5, 10.5, 30.0], "elements": "O O O O O O O O O Si O O Si Si O Si Si Si O O O O O O O Si O O O O O Si O O O O O O O O O O Si Si Si O Si O O O Si O O O Si Si O O Si Si Si O Si O Si Si O O Si O Si Si O Hf O O O O O O O Hf Hf O O O Hf Hf O Hf O O O Hf Hf O Hf O O O Hf O O O O O O Hf O O O O Hf O O Hf O Hf Hf O O O O Hf O Hf O O O O O Hf O Hf Hf O Hf Hf O Hf O Hf O O O La Ra O La O O O O La Ra O Ra Ra O La O O", "tags": "100100010010101110101101110110001101111000110010000000101110111110110000222121121221112121122211111112121211212221111122122112111222221221222122111111111111111111", "positions_angstrom": [[2.754, 2.026, 10.623], [7.977, 2.748, 6.957], [0.426, 9.484, 7.539], [3.761, 7.315, 11.624], [2.584, 2.646, 5.829], [4.185, 0.449, 6.29], [9.515, 9.741, 5.352], [1.357, 5.732, 9.865], [2.039, 4.202, 7.856], [7.746, 1.691, 8.152], [2.23, 8.034, 13.657], [6.371, 1.012, 7.695], [2.357, 0.88, 9.623], [0.568, 9.525, 5.913], [5.867, 6.17, 10.669], [5.317, 4.995, 9.708], [10.43, 5.436, 10.774], [9.56, 9.828, 8.327], [5.29, 0.875, 9.987], [1.297, 8.131, 5.415], [5.922, 7.484, 12.921], [3.261, 9.926, 9.852], [8.597, 4.931, 5.715], [0.126, 6.561, 11.902], [7.438, 2.268, 9.65], [9.849, 2.72, 12.357], [0.085, 3.268, 6.327], [0.477, 6.586, 15.571], [8.4, 6.476, 16.565], [8.351, 9.051, 7.571], [9.152, 0.88, 8.157], [5.559, 10.349, 6.948], [10.355, 3.924, 11.334], [8.902, 5.929, 10.193], [2.138, 6.81, 7.591], [0.977, 0.132, 10.123], [9.309, 9.517, 9.904], [6.189, 1.99, 12.087], [9.576, 1.386, 11.44], [9.245, 4.48, 8.299], [2.243, 1.184, 7.982], [7.773, 6.522, 7.666], [9.53, 5.85, 15.564], [5.342, 7.494, 11.428], [9.147, 3.828, 6.791], [1.614, 5.299, 5.532], [1.36, 1.561, 14.605], [8.038, 7.598, 5.33], [1.598, 0.23, 5.58], [6.657, 4.666, 8.926], [1.607, 3.85, 6.337], [4.051, 5.562, 8.849], [10.165, 6.702, 6.695], [6.602, 9.758, 5.809], [6.068, 2.173, 10.505], [1.216, 6.734, 6.256], [0.529, 2.443, 13.441], [8.756, 5.671, 14.15], [4.878, 9.863, 9.668], [2.69, 1.112, 6.412], [7.021, 2.35, 13.531], [9.773, 4.381, 16.331], [10.121, 10.454, 11.016], [5.674, 8.864, 10.653], [1.992, 9.133, 17.696], [8.066, 5.465, 8.847], [5.086, 3.54, 10.42], [10.367, 9.388, 12.172], [8.619, 6.443, 6.294], [5.19, 9.317, 8.18], [2.451, 5.576, 8.604], [8.099, 9.102, 5.959], [5.558, 3.969, 22.853], [4.088, 7.469, 24.24], [2.792, 2.222, 24.615], [6.923, 9.202, 21.05], [5.234, 9.219, 24.666], [3.917, 5.868, 20.44], [1.895, 2.143, 20.936], [8.087, 3.97, 22.663], [7.201, 0.386, 18.788], [6.674, 5.719, 23.144], [1.424, 2.222, 23.14], [5.285, 9.429, 17.5], [6.678, 5.581, 21.037], [2.62, 7.8, 18.543], [1.425, 9.221, 23.138], [3.95, 6.98, 13.788], [10.486, 2.219, 24.667], [2.876, 0.326, 20.518], [4.538, 0.85, 19.626], [2.793, 9.224, 24.613], [2.791, 5.725, 24.614], [4.088, 0.469, 24.243], [8.354, 4.23, 20.623], [4.891, 5.596, 17.478], [2.573, 4.048, 20.338], [1.587, 3.884, 18.599], [2.861, 8.812, 16.341], [7.322, 4.508, 18.787], [5.71, 9.726, 19.475], [2.838, 7.471, 22.656], [8.805, 8.321, 19.215], [5.233, 5.718, 24.666], [9.183, 6.032, 20.622], [8.042, 5.722, 24.62], [7.247, 2.48, 20.656], [5.448, 5.154, 19.353], [0.308, 3.971, 22.854], [1.508, 9.206, 20.987], [0.309, 7.471, 22.853], [10.486, 9.221, 24.666], [9.339, 7.47, 24.246], [2.928, 1.668, 14.194], [9.521, 3.214, 19.333], [4.505, 7.632, 17.297], [2.163, 10.48, 18.564], [0.841, 8.585, 15.091], [4.087, 3.968, 24.244], [8.088, 0.47, 22.661], [9.199, 1.58, 17.454], [8.044, 2.222, 24.621], [8.089, 7.469, 22.662], [0.097, 3.033, 17.489], [1.519, 5.797, 20.967], [6.675, 2.221, 23.146], [4.076, 9.07, 20.63], [1.29, 2.239, 16.082], [5.02, 7.176, 15.45], [2.838, 0.471, 22.657], [5.56, 0.471, 22.854], [9.34, 0.469, 24.244], [0.309, 0.47, 22.85], [1.423, 5.722, 23.14], [2.817, 7.488, 20.634], [5.234, 2.22, 24.67], [6.676, 9.22, 23.143], [7.603, 2.323, 18.551], [5.562, 7.47, 22.852], [9.338, 3.97, 24.247], [8.043, 9.223, 24.619], [7.659, 7.392, 20.456], [2.835, 3.971, 22.659], [10.485, 5.721, 24.668], [7.248, 1.03, 14.347], [3.746, 3.074, 12.693], [9.498, 0.036, 20.278], [3.541, 5.151, 13.545], [1.679, 8.214, 11.318], [9.428, 8.512, 14.552], [5.912, 7.446, 19.103], [8.416, 3.073, 12.994], [6.434, 2.764, 17.03], [6.681, 4.865, 16.031], [10.448, 6.5, 18.48], [5.994, 3.465, 14.131], [4.022, 1.805, 17.053], [7.924, 9.956, 16.214], [0.485, 8.938, 17.17], [8.596, 7.501, 12.834], [0.837, 0.057, 14.7], [4.286, 3.553, 19.458]]}, "structure_after_r2SCAN": {"cell_angstrom": [10.5, 10.5, 30.0], "elements": "O O O O O O O O O Si O O Si Si O Si Si Si O O O O O O O Si O O O O O Si O O O O O O O O O O Si Si Si O Si O O O Si O O O Si Si O O Si Si Si O Si O Si Si O O Si O Si Si O Hf O O O O O O O Hf Hf O O O Hf Hf O Hf O O O Hf Hf O Hf O O O Hf O O O O O O Hf O O O O Hf O O Hf O Hf Hf O O O O Hf O Hf O O O O O Hf O Hf Hf O Hf Hf O Hf O Hf O O O La Ra O La O O O O La Ra O Ra Ra O La O O", "tags": "100100010010101110101101110110001101111000110010000000101110111110110000222121121221112121122211111112121211212221111122122112111222221221222122111111111111111111", "positions_angstrom": [[2.822, 1.986, 10.646], [7.977, 2.748, 6.957], [0.426, 9.484, 7.539], [3.605, 7.13, 11.817], [2.584, 2.646, 5.829], [4.185, 0.449, 6.29], [9.515, 9.741, 5.352], [1.351, 5.753, 9.845], [2.039, 4.202, 7.856], [7.746, 1.691, 8.152], [2.095, 8.14, 13.817], [6.371, 1.012, 7.695], [2.37, 0.89, 9.633], [0.568, 9.525, 5.913], [5.708, 5.924, 10.882], [5.286, 4.891, 9.71], [10.417, 5.57, 10.763], [9.56, 9.828, 8.327], [5.43, 0.669, 10.116], [1.297, 8.131, 5.415], [5.799, 7.526, 13.003], [3.235, 9.907, 9.833], [8.597, 4.931, 5.715], [0.086, 6.752, 11.824], [7.404, 2.244, 9.648], [9.805, 2.853, 12.32], [0.085, 3.268, 6.327], [0.114, 6.843, 15.699], [7.927, 6.703, 16.376], [8.351, 9.051, 7.571], [9.152, 0.88, 8.157], [5.559, 10.349, 6.948], [10.317, 4.071, 11.334], [8.887, 6.007, 10.148], [2.138, 6.81, 7.591], [0.958, 0.178, 10.084], [9.289, 9.578, 9.91], [6.171, 2.038, 12.124], [9.586, 1.535, 11.353], [9.245, 4.48, 8.299], [2.243, 1.184, 7.982], [7.773, 6.522, 7.666], [9.188, 6.065, 15.542], [5.176, 7.303, 11.54], [9.147, 3.828, 6.791], [1.614, 5.299, 5.532], [1.195, 1.81, 14.68], [8.038, 7.598, 5.33], [1.598, 0.23, 5.58], [6.657, 4.666, 8.926], [1.607, 3.85, 6.337], [4.051, 5.562, 8.849], [10.165, 6.702, 6.695], [6.602, 9.758, 5.809], [6.045, 2.09, 10.536], [1.216, 6.734, 6.256], [0.45, 2.603, 13.423], [8.687, 5.911, 14.012], [4.847, 9.75, 9.693], [2.69, 1.112, 6.412], [7.041, 2.408, 13.557], [9.36, 4.619, 16.353], [10.101, 10.576, 10.985], [5.478, 8.577, 10.598], [1.443, 9.46, 17.82], [8.066, 5.465, 8.847], [5.037, 3.402, 10.302], [10.321, 9.569, 12.191], [8.619, 6.443, 6.294], [5.19, 9.317, 8.18], [2.451, 5.576, 8.604], [8.099, 9.102, 5.959], [4.953, 4.313, 22.986], [3.483, 7.814, 24.374], [2.188, 2.567, 24.749], [6.35, 9.563, 21.182], [4.63, 9.563, 24.799], [3.322, 6.234, 20.557], [1.273, 2.488, 21.072], [7.482, 4.315, 22.796], [6.604, 0.796, 18.866], [6.07, 6.063, 23.277], [0.819, 2.567, 23.274], [4.655, 9.856, 17.744], [6.088, 5.928, 21.149], [1.983, 8.136, 18.696], [0.82, 9.565, 23.272], [3.889, 7.215, 14.034], [9.881, 2.563, 24.8], [2.243, 0.653, 20.669], [3.936, 1.265, 19.91], [2.188, 9.568, 24.746], [2.186, 6.07, 24.748], [3.483, 0.814, 24.376], [7.766, 4.607, 20.712], [4.32, 5.96, 17.546], [2.001, 4.392, 20.481], [1.112, 4.111, 18.69], [2.385, 9.104, 16.508], [6.696, 4.845, 18.894], [5.132, 10.2, 19.656], [2.233, 7.815, 22.789], [8.164, 8.679, 19.238], [4.628, 6.063, 24.799], [8.585, 6.41, 20.718], [7.437, 6.066, 24.753], [6.83, 2.783, 20.711], [4.857, 5.551, 19.451], [-0.297, 4.316, 22.987], [0.892, 9.55, 21.136], [-0.296, 7.816, 22.986], [9.881, 9.565, 24.799], [8.734, 7.815, 24.379], [2.792, 2.12, 14.449], [8.97, 3.766, 19.297], [4.015, 8.024, 17.469], [1.592, 10.815, 18.682], [0.581, 8.821, 15.178], [3.482, 4.313, 24.377], [7.483, 0.815, 22.795], [8.758, 1.847, 17.661], [7.439, 2.567, 24.754], [7.484, 7.814, 22.795], [-0.363, 3.284, 17.552], [0.921, 6.113, 21.082], [6.07, 2.566, 23.279], [3.469, 9.411, 20.739], [0.83, 2.437, 16.136], [4.808, 7.766, 15.661], [2.233, 0.816, 22.79], [4.955, 0.816, 22.987], [8.736, 0.814, 24.378], [-0.296, 0.815, 22.983], [0.818, 6.067, 23.273], [2.203, 7.84, 20.766], [4.63, 2.564, 24.804], [6.071, 9.565, 23.276], [7.117, 2.69, 18.579], [4.957, 7.814, 22.986], [8.733, 4.314, 24.381], [7.439, 9.568, 24.752], [7.084, 7.767, 20.539], [2.23, 4.316, 22.793], [9.88, 6.066, 24.802], [7.293, 1.113, 14.389], [3.919, 3.311, 13.002], [8.878, 0.472, 20.445], [3.863, 5.326, 14.215], [1.67, 8.381, 11.516], [9.205, 8.813, 14.531], [5.341, 7.773, 19.204], [8.368, 3.175, 12.942], [5.933, 3.122, 17.054], [6.119, 5.16, 16.065], [9.901, 6.756, 18.554], [5.996, 3.535, 14.116], [3.422, 2.271, 17.399], [7.603, 9.999, 16.519], [-0.022, 9.283, 17.164], [8.472, 7.76, 12.833], [0.872, 0.249, 14.642], [3.735, 3.925, 19.623]]}, "run_times": ["melt and quench of 2 cells with the learned potential PET-MAD, 64 runs (162 atoms): 2,928 to 5,736 s each on 4 vCPUs (AMD EPYC, Intel Xeon).", "r²SCAN relaxation, 128 runs (162 atoms): 255 to 2,929 s each on 16 vCPUs (AMD EPYC, Intel Xeon).", "HSE06 single point, 4 runs (162 atoms): 498 to 577 s each on 16 vCPUs (AMD EPYC)."]}